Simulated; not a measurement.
{"formula": "La4CuSe3", "space_group": "P2/c", "property": "magnetic ground state among collinear orders", "method": {"name": "r²SCAN+rVV10", "program": "dft", "known_error": "On metals with no moment on V to Ni or in an f shell in our tests, it told rightly whether a magnet has a net moment or is an antiferromagnet in 4 of 7, gave moments to 7 of 18 that have no magnetic order, and made weak magnets' moments several times too large. Its competing phases and elements may have used any of our builds. Put on one zero, their energies agreed within 0.13 meV per atom in nine of ten, but about one magnetic run in fifty ended in another state."}, "notes": ["The moments are spins alone, and a site's is that within a sphere whose radius is about 0.4 of its atom's shortest bond.", "A label such as La2 counts that element's sites, in the structure's order.", "This is the lowest state found from two collinear starts."], "values": {"magnetic_order": "ferromagnetic", "kind_of_order_is_decided_in_this_method": false, "net_moment_μB_per_formula_unit": 0.35, "magnetisation_T": 0.018, "site_moments_μB": {"La2": 0.03, "Cu": 0.04}, "spin_polarisation_at_fermi_level_percent": -1}, "structure": {"cell": {"a": 7.513, "b": 8.603, "c": 7.385, "beta": 109.45}, "sites": [["La", "4g", 0.2461, 0.1287, -0.0022], ["La", "4g", 0.2465, 0.377, 0.501], ["Cu", "2e", 0, 0.6238, 0.25], ["Se", "2e", 0, 0.1237, 0.25], ["Se", "2f", 0.5, 0.3734, 0.25], ["Se", "2f", 0.5, 0.8792, 0.25]], "relaxed_in": "r²SCAN+rVV10", "starting_structure": "a calculated one from the Alexandria database"}, "ground_state": {"method": "r²SCAN+rVV10", "program": "dft", "energy_above_hull_meV_per_atom": 49}, "notes_on_the_results": {"notes": ["The polarisation is averaged over about 0.1 eV, and is negative since it favours the minority spin.", "The magnetic order is undecided, since no order with opposed spins was tried. The values are for parallel spins. The pairs that Se bridges at over 140° are La–Se–La at 6.14 Å (179°). DFT often gives a metal weak moments that the real one lacks, so this one's may not be real."]}}